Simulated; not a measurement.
{"formula": "Ca2ZnMoO6", "space_group": "P2_1/c", "property": "Seebeck coefficient against doping and temperature", "of": {"carriers": "holes"}, "method": {"name": "Boltzmann equation at a constant relaxation time, on HSE06's bands with spin–orbit coupling, as our own script fitted them to its levels and r²SCAN's", "program": "The DFT code and BoltzTraP2 26.3.1", "known_error": "In our only tests with gaps over 1 eV in r²SCAN, on three oxides and TiCoSb, whose gaps reach 2.2 eV, it fell short of all 14 measured coefficients, typically by a third."}, "notes": ["BoltzTraP2 interpolated the bands from 301 k-points that symmetry leaves distinct, and misses further points near the edges by about 2 meV.", "Each mass is that of one parabolic band with as many holes and the same conductivity or Seebeck coefficient.", "The values without an axis are for grains of all orientations side by side. In so low a symmetry the axes are the conductivity's principal ones, which are found anew at each doping and temperature.", "While one sign of carrier conducts, the coefficient depends on how the relaxation time changes with energy, and not on its length. The second set of values has scattering in proportion to the density of states, which in doped crystals missed measurements by more, nearly always falling short, and sometimes had the wrong sign.", "Doping only moves the Fermi level in the static crystal's bands, which is crude at 10²¹ per cm³. Phonon drag and polarons are left out, and whether the crystal can be so doped or so heated isn't calculated.", "The remaining notes are on the crystal's structure and ground state.", "The gap in r²SCAN is typically 20 to 30% too narrow, by our tests."], "caution": "Some of these results are doubtful; see the notes after them.", "structure": {"cell": {"a": 5.393, "b": 5.59, "c": 9.36, "beta": 124.9}, "sites": [["Ca", "4e", 0.2341, 0.0569, 0.7476], ["Zn", "2a", 0, 0, 0], ["Mo", "2d", 0.5, 0, 0.5], ["O", "4e", 0.1667, 0.1906, 0.4546], ["O", "4e", 0.2618, 0.716, 0.4483], ["O", "4e", 0.3533, 0.03, 0.2599]], "relaxed_in": "r²SCAN", "starting_structure": "a calculated one from the Alexandria database"}, "values": {"net_doping_per_cm3": [1e+18, 1e+19, 1e+20, 1e+21], "seebeck_coefficient_microvolt_per_K": {"300 K": [745, 548, 360, 197], "600 K": [845, 647, 449, 253], "900 K": [875, 677, 479, 280]}, "seebeck_coefficient_with_scattering_by_density_of_states_microvolt_per_K": {"300 K": [538, 342, 156, 31], "600 K": [710, 512, 317, 143], "900 K": [791, 592, 395, 207]}, "seebeck_coefficient_by_axis_microvolt_per_K": {"best conducting": {"300 K": [707, 511, 332, 203], "600 K": [850, 652, 454, 258], "900 K": [879, 681, 482, 284]}, "second": {"300 K": [761, 564, 374, 201], "600 K": [846, 648, 450, 253], "900 K": [875, 677, 478, 279]}, "third": {"300 K": [775, 576, 377, 185], "600 K": [836, 638, 440, 248], "900 K": [871, 673, 475, 277]}}, "conductivity_over_relaxation_time_1e18_per_ohm_m_s": {"300 K": [0.011, 0.11, 1.0, 8.6], "600 K": [0.0068, 0.068, 0.68, 6.4], "900 K": [0.0054, 0.054, 0.54, 5.2]}, "conductivity_over_relaxation_time_by_axis_1e18_per_ohm_m_s": {"best conducting": {"300 K": [0.012, 0.12, 1.1, 9.3], "600 K": [0.0075, 0.075, 0.75, 7.1], "900 K": [0.006, 0.06, 0.6, 5.8]}, "second": {"300 K": [0.011, 0.11, 1.1, 9.2], "600 K": [0.0071, 0.071, 0.71, 6.8], "900 K": [0.0056, 0.056, 0.56, 5.4]}, "third": {"300 K": [0.0094, 0.094, 0.92, 7.2], "600 K": [0.0059, 0.059, 0.59, 5.4], "900 K": [0.0045, 0.045, 0.45, 4.3]}}, "fermi_level_below_the_valence_band_top_eV": {"300 K": [-0.13, -0.07, -0.01, 0.06], "600 K": [-0.36, -0.25, -0.13, 0.0], "900 K": [-0.61, -0.43, -0.26, -0.07]}, "conductivity_mass_in_electron_masses": {"300 K": [2.6, 2.6, 2.7, 3.3], "600 K": [4.1, 4.1, 4.2, 4.4], "900 K": [5.2, 5.2, 5.3, 5.4]}, "seebeck_mass_in_electron_masses": {"300 K": [7.0, 7.1, 7.6, 9.4], "600 K": [7.6, 7.6, 7.6, 7.5], "900 K": [6.4, 6.4, 6.4, 6.2]}, "highest_power_factor_over_relaxation_time_1e10_W_per_m_K2_s": {"300 K": 33, "600 K": 41, "900 K": 41}, "doping_at_that_power_factor_per_cm3": {"300 K": 1e+21, "600 K": 1e+21, "900 K": 1e+21}, "seebeck_coefficient_at_that_power_factor_microvolt_per_K": {"300 K": 197, "600 K": 253, "900 K": 280}, "gap_of_these_bands_eV": 3.74}, "ground_state": {"method": "r²SCAN", "program": "dft", "energy_above_hull_meV_per_atom": 33, "magnetic_order": "none"}, "notes_on_the_results": {"notes": ["The bands are r²SCAN's, corrected by a fit to HSE06's own levels at 38 k-points. Near the edges the fit misses a point that is left out of it by about 4 meV, on average.", "The bands have a gap of 3.74 eV, against a gap of 2.64 eV in r²SCAN with spin–orbit coupling.", "Within 0.3 eV of their top, the valence bands have maxima at the zone-boundary point k = (0.5, 0, 0) (one valley), at the zone-boundary point k = (0, 0.5, 0.5) (one valley, 0.05 eV lower), at the zone-boundary point k = (0, 0.5, 0.5) (one valley, 0.07 eV lower), at the zone-boundary point k = (0.5, 0, 0) (one valley, 0.07 eV lower) and further off at other points. Here k is in the reciprocal axes of the conventional cell. Valleys with a barrier of under 15 meV between them count as one.", "The highest power factor is sought among the dopings of 10¹⁷ to 10²¹ per cm³ that give the coefficient the carriers' own sign, and leave the Fermi level within 0.5 eV of the gap. At 300, 600 and 900 K it is still rising at one of those limits."]}, "run_times": {"this_property": ["r²SCAN+SOC single point with band energies, 7 runs (20 atoms, 36 k-points): from 12 s (bands at 12 k-points) to 1.9 min (bands at 90 k-points) on 16 vCPUs, summing to 4.2 min.", "Gaussian-process model of a hybrid's correction to the bands, 3 runs: 3 s each on 4 vCPUs (Intel Xeon), summing to 9 s.", "HSE06+SOC single point with band energies, 3 runs (20 atoms, 18 k-points, light settings): from 72 s (bands at 9 k-points) to 1.9 min (bands at 12 k-points) on 16 vCPUs (AMD EPYC), summing to 4.5 min.", "BoltzTraP2, band interpolation and Boltzmann transport (20 atoms, 20 bands, 301 irreducible k-points): 7 s on 4 vCPUs (Intel Xeon).", "BoltzTraP2, band interpolation and search for valleys (20 atoms, 20 bands, 301 irreducible k-points): 3 s on 4 vCPUs (Intel Xeon).", "Together these used 2.3 vCPU-hours."]}}